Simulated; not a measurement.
{"formula": "Zr3AuAl3Si2", "space_group": "P-62m", "property": "optical response and colour of a metal", "method": {"name": "r²SCAN", "program": "dft", "known_error": "In our tests on 21 metals, its reflectance near 633 nm missed the measured one by 4 percentage points in the median, but by 19 to 28 in copper, TiN and AuAl₂, and in an earlier test by 38 in VN."}, "notes": ["The spectrum is that of independent particles, without local fields or spin–orbit coupling. The free electrons' damping isn't calculated, but taken as 0.1 eV. The transitions between bands are smeared by 0.1 eV, and their lifetimes, which would smooth peaks and dips, are left out.", "A reflectance is a flat surface's at normal incidence, and the colour is that of its mirror reflection in daylight. They and ε are means over polarisations. The film is free-standing and has that mean ε, and the sunlight is AM1.5G. The sphere is far smaller than the wavelength, and a value for a range is a mean over photon energy. The dip is the lowest clear local minimum from 390 to 750 nm, and its place is only rough.", "The lowest plasmon is taken as the first energy at which ε₁ rises through zero with an ε₂ under 2, or under 5 if that zero is sharp. The strongest peak of energy loss can lie far higher. Over 8 eV ε₁ often grazes zero, so the plasmon can be many eV wide, and another zero could have counted. Its energy hasn't been tested against measurement."], "structure": {"cell": {"a": 6.87, "c": 3.821}, "sites": [["Zr", "3f", 0.4048, 0, 0], ["Au", "1a", 0, 0, 0], ["Al", "3g", 0.7399, 0, 0.5], ["Si", "2d", "1/3", "2/3", 0.5]], "relaxed_in": "r²SCAN", "starting_structure": "a calculated one from the Alexandria database"}, "values": {"unscreened_plasma_energy_of_free_electrons_eV": 2.08, "polarisation_of_plasmon_and_onset": "none, as they are those of the mean ε", "lowest_plasmon_eV": 17.28, "interband_onset_eV": null, "reflectance_percent": {"450 nm": 48, "550 nm": 54, "633 nm": 54, "650 nm": 54}, "permittivity_at_633_nm": {"ε1": 5.2, "ε2": 24}, "dip_in_reflectance": {"wavelength_nm": 440, "reflectance_percent": 47}, "interband_ε2": {"0.5 eV": 62, "0.75 eV": 39, "1 eV": 35, "1.25 eV": 35, "1.5 eV": 31, "2 eV": 24, "3 eV": 18, "5 eV": 12}, "colour_CIELAB": {"L*": 78, "a*": 0, "b*": 5, "C*": 5}, "sunlight_absorbed_by_an_opaque_piece_percent": 45, "daylight_through_a_10_nm_film_percent": 21, "width_of_hyperbolic_range_eV": 0.0, "absorption_of_a_small_sphere_in_water_um2_per_um3": {"400 to 700 nm": 12, "700 to 1350 nm": 4.1}, "mean_interband_ε2_from_800_to_2500_nm": 38}, "ground_state": {"method": "r²SCAN", "program": "dft", "energy_above_hull_meV_per_atom": 96, "magnetic_order": "none"}, "notes_on_the_results": {"notes": ["The mean ε₁ first rises through zero at 0.18 eV, but with an ε₂ of 141 that is too damped to count as a plasmon. The lowest zero that is sharp, or has little loss, is the plasmon at 17.28 eV.", "The mean ε₂ of the transitions between bands is already over 1 at 0.3 eV, the lowest energy that is looked at, so no onset is given. A clear window, in which it stays under 1 just above the plasmon, is looked for only where the plasmon lies under 5 eV.", "At 633 nm, depending on the polarisation, it reflects 56% across c and 49% along c, a contrast of 7 points.", "The absorption of a small sphere of it in water has no strong, clear peak between 0.5 and 5 eV, but rises to 46 μm² per μm³ by 5 eV. The sphere's plasmon needs ε₁ near −3.5 and a small ε₂.", "From 3.18 eV to 3.67 eV, ε₁ is negative for one polarisation and positive for another, and that is the widest of several such stretches. But to count as hyperbolic it has to be larger in size than ε₂ in both, and no such range is 0.05 eV wide. Within that stretch it comes nearest at 3.44 eV, where ε is −1.7 + 15i across c and 5.4 + 23i along c."]}, "run_times": {"this_property": ["r²SCAN single point with independent-particle optics (9 atoms, 539 k-points, 99 bands, k·p interpolation between the k-points): 87 s on 4 vCPUs (Intel Xeon)."]}}